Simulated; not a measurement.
{"formula": "Y6SnTe5", "space_group": "C2/m", "property": "optical response and colour of a metal", "method": {"name": "r²SCAN+rVV10", "program": "dft", "known_error": "In our tests on 21 metals, its reflectance near 633 nm missed the measured one by 4 percentage points in the median, but by 19 to 28 in copper, TiN and AuAl₂, and in an earlier test by 38 in VN."}, "notes": ["The spectrum is that of independent particles, without local fields or spin–orbit coupling. The free electrons' damping isn't calculated, but taken as 0.1 eV. The transitions between bands are smeared by 0.1 eV, and their lifetimes, which would smooth peaks and dips, are left out.", "A reflectance is a flat surface's at normal incidence, and the colour is that of its mirror reflection in daylight. They and ε are means over polarisations. The film is free-standing and has that mean ε, and the sunlight is AM1.5G. The sphere is far smaller than the wavelength, and a value for a range is a mean over photon energy.", "The lowest plasmon is taken as the first energy at which ε₁ rises through zero with an ε₂ under 2, or under 5 if that zero is sharp. The strongest peak of energy loss can lie far higher."], "values": {"unscreened_plasma_energy_of_free_electrons_eV": 4.32, "least_unscreened_plasma_energy_over_polarisations_eV": 4.03, "polarisation_of_plasmon_and_onset": "in the direction in which the crystal conducts best", "lowest_plasmon_eV": 1.53, "interband_onset_eV": null, "width_of_clear_window_above_plasmon_eV": 0.0, "reflectance_percent": {"450 nm": 29, "550 nm": 30, "633 nm": 24, "650 nm": 23}, "permittivity_at_633_nm": {"ε1": 5.0, "ε2": 5.0}, "interband_ε2": {"0.5 eV": 14, "0.75 eV": 4.0, "1 eV": 1.8, "1.25 eV": 1.4, "1.5 eV": 1.8, "2 eV": 5.1, "3 eV": 5.5, "5 eV": 8.4}, "colour_CIELAB": {"L*": 61, "a*": -6, "b*": 1, "C*": 6}, "sunlight_absorbed_by_an_opaque_piece_percent": 54, "daylight_through_a_10_nm_film_percent": 51, "width_of_hyperbolic_range_eV": 0.0, "absorption_of_a_small_sphere_in_water_um2_per_um3": {"400 to 700 nm": 17, "700 to 1350 nm": 20}, "mean_interband_ε2_from_800_to_2500_nm": 3.4}, "structure": {"cell": {"a": 7.548, "b": 13.055, "c": 7.547, "beta": 109.44}, "sites": [["Y", "4i", 0.2398, 0, 0.7543], ["Y", "8j", 0.2417, 0.162, 0.2425], ["Sn", "2a", 0, 0, 0], ["Te", "2d", 0, 0.5, 0.5], ["Te", "4g", 0, 0.3344, 0], ["Te", "4h", 0, 0.1708, 0.5]], "relaxed_in": "r²SCAN+rVV10", "starting_structure": "a calculated one from the Alexandria database"}, "ground_state": {"method": "r²SCAN+rVV10", "program": "dft", "energy_above_hull_meV_per_atom": 6, "magnetic_order": "none"}, "notes_on_the_results": {"notes": ["The free electrons' plasma energy is 4.32 eV (4.5 along b, 4.4 at 52° from c and 4.0 at 32° from a). The plasmon is given for light polarised in the direction in which the crystal conducts best. With the transitions between bands, the lowest plasmon lies at 1.53 eV, where that polarisation's ε₁ rises through zero and ε₂, with the free electrons' part, is 2.3. With such a loss a zero counts only if its width is under a fifth of its energy, and this one's width is 0.23 eV, which depends on the assumed damping.", "Up to 8 eV, the mean ε₂ of the transitions between bands has local peaks of 7.3 at 2.4 eV and 9.2 at 4.4 eV. For light polarised in the direction in which the crystal conducts best, the ε₂ of the transitions between bands is already over 1 at 0.3 eV, the lowest energy that is looked at, so no onset is given. It is over 1 at the plasmon, so no clear window, in which it would stay under 1, opens there.", "Between 0.5 and 5 eV, a small sphere of it in water absorbs with its most prominent peak at 1.36 eV, where its cross-section for each volume is 67 μm² per μm³ and ε is −3.7 + 2.1i for the polarisation that absorbs most. The sphere's plasmon needs ε₁ near −3.5 and a small ε₂.", "From 5.91 eV to 6.06 eV, ε₁ is negative for one polarisation and positive for another. But to count as hyperbolic it has to be larger in size than ε₂ in both, and no such range is 0.05 eV wide. Within that stretch it comes nearest at 5.98 eV, where ε is −0.36 + 8.7i at 8° from a and 0.35 + 8.5i along b."]}, "run_times": {"this_property": ["r²SCAN+rVV10 single point with independent-particle optics (12 atoms, 192 k-points, 96-point k-mesh for the optics, 208 bands, k·p interpolation between the k-points): 57 s on 16 vCPUs (AMD EPYC)."]}}